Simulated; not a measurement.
{"formula": "SrCoHf2N4", "space_group": "Cmcm", "property": "effective masses", "method": {"name": "r²SCAN without spin–orbit coupling or phonons, as the bare bands' conductivity masses, averaged over each edge's carriers at 300 K", "program": "The DFT code and BoltzTraP2 26.3.1", "known_error": "We have no test on magnets, whose masses depend strongly on the functional."}, "notes": ["A carrier's mass is the harmonic mean over directions.", "The distance to the next band is the least at one k-point, among the states within 0.1 eV of the edge.", "The masses are averaged over magnetic domains.", "The moments are held in their order, which a real crystal may have lost at 300 K. Another order, even of nearly the same energy, can halve or double a heavy mass.", "The remaining notes are on the crystal's structure and ground state.", "r²SCAN can choose the wrong magnetic order, or give one to a crystal that really has none."], "caution": "Some of these results are doubtful; see the notes after them.", "values": {"electron_mass_mₑ": 1.0, "electron_masses_by_direction_mₑ": {"along a": 0.48, "along b": 1.8, "along c": 3.4}, "electron_density_of_states_mass_mₑ": 1.7, "effective_density_of_conduction_states_at_300_K_per_cm3": 5.6e+19, "distance_to_the_next_conduction_band_of_its_spin_eV": 0.0, "hole_mass_mₑ": 2.8, "hole_masses_by_direction_mₑ": {"along c": 1.8, "along b": 3.7, "along a": 4.6}, "hole_density_of_states_mass_mₑ": 4.9, "effective_density_of_valence_states_at_300_K_per_cm3": 2.7e+20, "distance_to_the_next_valence_band_of_its_spin_eV": 0.0}, "structure": {"cell": {"a": 3.269, "b": 11.086, "c": 11.231}, "sites": [["Sr", "4c", 0, 0.1021, 0.25], ["Co", "4c", 0, 0.8352, 0.25], ["Hf", "8f", 0, 0.3658, 0.0509], ["N", "4a", 0, 0, 0], ["N", "4c", 0, 0.4261, 0.25], ["N", "8f", 0, 0.2591, 0.6053]], "relaxed_in": "r²SCAN", "starting_structure": "a calculated one from the Alexandria database"}, "ground_state": {"method": "r²SCAN", "program": "dft", "energy_above_hull_meV_per_atom": 0, "magnetic_order": "antiferromagnetic"}, "notes_on_the_results": {"notes": ["The gap of these bands, 0.50 eV, is well under HSE06's, 1.12, but HSE06 can overstate the gaps of such compounds, so either may be the nearer.", "The real crystal may be a metal, without these band edges.", "The magnetic cell is twice as large as the crystal's primitive cell. That folds the bands, so the next band can be the same one, brought from another wavevector.", "The remaining notes are on the crystal's structure and ground state.", "In its magnetic order, a distortion strains the crystal by up to 0.2% and shifts atoms by up to 0.02 Å, which is averaged out in the structure that is given.", "Without a U, the gap in r²SCAN of a compound with moments on an open d shell can be several times too narrow."]}, "run_times": {"this_property": ["r²SCAN single point with band energies, 7 runs (32 atoms, 100 k-points, spin-polarised): from 28 s (bands at 2 k-points) to 4.0 min (bands at 320 k-points) on 16 vCPUs (AMD EPYC), summing to 15 min.", "BoltzTraP2, band interpolation and Boltzmann transport (32 atoms, 16 bands, 673 irreducible k-points): 26 s on 4 vCPUs (AMD EPYC).", "Together these used 3.9 vCPU-hours."]}}